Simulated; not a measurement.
{"formula": "NiCoGaO4", "space_group": "P4_122", "property": "phonon spectrum", "method": {"name": "harmonic phonons by finite displacements in r²SCAN+U", "program": "The DFT code for the forces and phonopy 4.13 for the interpolation, with our own scripts for the force constants and sums", "known_error": "In our tests of r²SCAN on magnetic insulators, mostly with a U, the highest optical frequency at Γ, without any longitudinal shift, was typically 1% from the measured one and at worst 35% (17 crystals), and the entropy, which lacks the spins' part, up to 22% too low (4)."}, "notes": ["The force constants are from frozen waves at 8 distinct wavevectors, on a superlattice that is at least 16 Å across.", "In its magnetic state the force constants repeat in a cell 2 times the primitive one, in which modes are counted.", "The LO–TO splitting is from Born charges and ε∞ found by perturbation theory with PBEsol+U, on the crystal as relaxed in PBEsol+U, with a U of 3.32 eV on Co and 6.2 eV on Ni, so the longitudinal modes and the highest frequency are less sure than the rest.", "The modes are counted in a larger cell than the crystal's primitive one, and each wave holds several of the crystal's own. So Γ, the zone's boundary and a wave that doubles the cell are here the larger cell's, and no frequency counts as the crystal's value at one of those.", "The sums over the modes are given whether or not the crystal survives to each temperature, and leave out anharmonicity, thermal expansion and the spins' part.", "An instability between the calculated wavevectors could be missed, as could a weak one to a uniform strain.", "The Debye temperature is that of a Debye spectrum with the same mean frequency, and can lie far from the usual one, which rests on the sound waves.", "Wavevectors q are in the reciprocal axes of the conventional cell.", "The remaining notes are on the crystal's structure and ground state.", "In our tests on oxides of divalent Mn or Ni, the gap in r²SCAN with a U was mostly too narrow, by up to 1.8 eV.", "r²SCAN+U can choose the wrong magnetic order, or give one to a crystal that really has none."], "structure": {"cell": {"a": 5.779, "c": 8.102}, "sites": [["Ni", "4a", 0, 0.2489, 0], ["Co", "4b", 0.5, 0.2518, 0], ["Ga", "4c", 0.2533, 0.2533, 0.375], ["O", "8d", 0.0173, 0.264, 0.748], ["O", "8d", 0.2631, 0.486, 0.9868]], "relaxed_in": "r²SCAN+U (U = 2.4 eV on Ni and 2.3 eV on Co)", "starting_structure": "a guess, made by putting other elements into another crystal's structure, and relaxing or resizing it with learned potentials"}, "values": {"has_imaginary_modes": false, "highest_frequency_cm-1": 726, "dispersion_in_the_larger_cell_cm-1": {"(ζ, 0, 0)": {"ζ = 0": [0, 0, 0, 136, 142, 142, 143, 143, 144, 159, 159, 162, 166, 166, 172, 185, 185, 187, 188, 189, "…", 694, 700, 702, 712, 717], "ζ = 1/4*": [51, 61, 106, 120, 125, 127, 129, 143, 150, 154, 154, 161, 165, 171, 177, "…", 706, 708, 712, 713, 721], "ζ = 1/2": [104, 104, 104, 104, 114, 114, 122, 122, 145, 145, 166, 166, 170, 170, 174, 174, 177, 177, 183, 183, 190, 190, 192, 192, "…", 710, 711, 713, 713, 723, 723]}, "(ζ, ζ, 0)": {"ζ = 0": [0, 0, 0, 136, 142, 142, 143, 143, 144, 159, 159, 162, 166, 166, 172, 185, 185, 187, 188, 189, "…", 694, 700, 702, 712, 717], "ζ = 1/8*": [43, 43, 73, 120, 121, 144, 145, 147, 147, 158, 159, 164, 165, 172, 176, 179, "…", 698, 704, 710, 712, 718], "ζ = 1/4": [84, 84, 85, 85, 142, 142, 151, 151, 153, 153, 156, 156, 158, 158, 179, 179, 183, 183, 183, 183, 186, 186, 189, 189, 190, 190, 192, 192, 204, 204, "…", 696, 696, 709, 710, 719, 719]}, "(0, 0, ζ)": {"ζ = 0": [0, 0, 0, 136, 142, 142, 143, 143, 144, 159, 159, 162, 166, 166, 172, 185, 185, 187, 188, 189, "…", 693, 693, 694, 700, 700, 702, 717], "ζ = 1/4*": [43, 43, 70, 122, 122, 141, 145, 146, 147, 159, 161, 164, 171, 171, 173, "…", 701, 702, 702, 707, 717], "ζ = 1/2": [85, 85, 85, 85, 139, 139, 151, 151, 151, 151, 160, 160, 161, 161, 173, 173, 182, 182, 182, 182, 186, 186, 189, 189, 189, 189, 199, 199, 202, 202, 203, 203, 210, 210, "…", 691, 691, 693, 693, 700, 700, 705, 705, 717, 717]}}, "density_of_states": {"bin_width_cm-1": 40, "percent_of_modes": [0, 1, 2, 5, 9, 8, 5, 5, 5, 7, 6, 7, 10, 8, 3, 10, 2, 6, 1]}, "mean_frequency_cm-1": 407, "mean_frequency_by_element_cm-1": {"Ni": 250, "Co": 344, "Ga": 247, "O": 503}, "debye_temperature_of_the_mean_frequency_K": 781, "widest_gap_cm-1": 0, "zero_point_energy_meV_per_atom": 75.7, "vibrational_free_energy_meV_per_atom": {"50 K": 76, "100 K": 75, "200 K": 69, "298 K": 57, "600 K": -15, "1000 K": -164}, "vibrational_entropy_J_per_K_mol_atoms": {"50 K": 0.4, "100 K": 2.5, "200 K": 8.8, "298 K": 15.1, "600 K": 29.6, "1000 K": 41.6}, "isochoric_heat_capacity_J_per_K_mol_atoms": {"50 K": 1.3, "100 K": 5.4, "200 K": 13.3, "298 K": 17.9, "600 K": 22.8, "1000 K": 24.1}, "isochoric_specific_heat_at_298_K_J_per_g_K": 0.5, "mean_on_site_force_constant_N_per_m": {"Ni": 250, "Co": 481, "Ga": 320, "O": 257}, "rms_displacement_along_one_axis_at_298_K_Å": {"Ni": 0.06, "Co": 0.05, "Ga": 0.058, "O": 0.065}, "rms_displacement_along_one_axis_at_0_K_Å": {"Ni": 0.037, "Co": 0.032, "Ga": 0.035, "O": 0.049}, "rms_displacement_by_axis_at_298_K_Å": {"Ni": {"c": 0.061, "perpendicular to c": 0.06}, "Co": {"c": 0.05, "perpendicular to c": 0.05}, "Ga": {"c": 0.059, "perpendicular to c": 0.058}, "O": {"c": 0.066, "perpendicular to c": 0.065}}}, "ground_state": {"method": "r²SCAN+U", "program": "dft", "energy_above_hull_meV_per_atom": 0, "magnetic_order": "antiferromagnetic"}, "notes_on_the_results": {"notes": ["At Γ the optical modes are at 136, 142, 142, 143 (×2), 144, 159 (×2), 162, 166, 166, 172, 185 (×2), 187, 188, 189, 189, 190 (×2), 199, 199 (×2), 201, 201, 205 (×2), 206 (×2), 208 (×2), 219 (×2), 225, 230 (×2), 234, 240, 244 (×2), 245, 248, 255 (×2), 262, 267, 270 (×2), 271, 279, 282 (×2), 310, 311 (×2), 314, 316, 316, 331, 331 (×2), 334, 341 (×2), 348, 350, 362 (×2), 370, 378 (×2), 378, 382, 394, 395, 397 (×2), 397, 418 (×2), 419 (×2), 424, 438, 439 (×2), 439, 444, 444, 445, 446, 457 (×2), 478, 479 (×2), 479, 482, 482, 484, 484, 485, 485, 489 (×2), 495 (×2), 503, 503, 503, 508 (×2), 514, 522, 522, 523, 524 (×2), 526, 530, 530, 540, 541 (×2), 546, 548, 550, 551, 567, 567, 575, 575, 589, 599, 607, 609, 609, 610, 611, 616, 624, 626 (×2), 626 (×2), 629, 631, 638, 639, 639 (×2), 663, 679 (×2), 681 (×2), 691, 691, 691, 693 (×2), 694, 700, 702 and 717 cm⁻¹. That is without the field of a longitudinal wave, which raises no mode above the highest.", "On the zone's boundary, where a wave doubles the cell, the lowest mode at each point is 84 cm⁻¹ at q = (1/4, 1/4, 0), 85 cm⁻¹ at q = (0, 0, 1/2), 103 cm⁻¹ at q = (1/4, 1/4, 1/2), 104 cm⁻¹ at q = (1/2, 0, 0) and 114 cm⁻¹ at q = (1/2, 0, 1/2). The softest has 30% of its kinetic energy on Ga, 25% on Ni, 24% on O and 21% on Co, and moves the atoms mostly along c.", "The spectrum has no gap wider than 6 cm⁻¹.", "The forces are those of its calculated antiferromagnetic order at 0 K.", "The dispersion's lines are in the reciprocal axes of the conventional cell, and run from Γ up to the wave that doubles the cell in which modes are counted, so each point also has the modes that are folded onto it. A point with * is interpolated, which is least sure for the lowest branches, and can make a real mode imaginary. At ζ = 0 the longitudinal modes have their shift for that direction. The moments make some equivalent directions unlike. Each line is only one of those, and its indices don't say which. Only the lowest and the highest modes are listed, and … stands for the rest."]}, "run_times": {"this_property": ["r²SCAN+U single point, 388 runs (spin-polarised): from 2.7 min (56 atoms, 4×4×4 k-mesh) to 41 min (112 atoms, 32 k-points) on 16 vCPUs, summing to 61 h.", "PBEsol+U single point, 2 runs (56 atoms, spin-polarised): 24 s (3×3×3 k-mesh) and 56 s (5×5×5 k-mesh) on 16 vCPUs (AMD EPYC).", "PBEsol+U relaxation (56 atoms, 3×3×3 k-mesh, spin-polarised, 6 steps): 45 s on 16 vCPUs (AMD EPYC).", "PBEsol+U single point with band energies, 3 runs (56 atoms, 5×5×5 k-mesh, spin-polarised): from 89 s (bands at 27 k-points) to 2.1 min (bands at 52 k-points) on 16 vCPUs (AMD EPYC), summing to 5.6 min.", "PBEsol+U DFPT permittivity and Born charges with their ground state (56 atoms, 36 k-points, further k-points of its own for the field's response, spin-polarised): 3.1 min on 16 vCPUs (AMD EPYC).", "phonopy, phonon spectrum and thermal properties from given force constants (56 atoms): 13 s on 4 vCPUs (AMD EPYC).", "phonopy, phonon density of states from given force constants (56 atoms): 5 s on 4 vCPUs (AMD EPYC).", "phonopy, phonon dispersion from given force constants (56 atoms): 3 s on 4 vCPUs (AMD EPYC).", "Together these used 979 vCPU-hours."]}}